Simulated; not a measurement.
{"material": "amorphous In₇₉Mg₂₁ oxide", "nominal_atomic_percent": {"In": 32.99, "Mg": 8.77, "O": 58.25}, "how_its_cells_were_made": "The learned potential PET-MAD-S 1.6 cooled 6 melts of about 102 atoms (starting temperature 3300 to 3700 K) at 73 to 230 K/ps, with its pressure corrected to DFT's, to 45% of their starting temperature, and then to 300 K in a few ps. VASP, in r²SCAN+rVV10 without spin, then relaxed each glass's atoms and volume at 0 K. Springs kept the hot anions from pairing. So fast a quench leaves more disorder than a real glass has, and the composition may really crystallise or unmix.", "remarks": ["Some of these results are doubtful; see the notes after them."], "cells": 5, "density": {"method": "The volume that VASP's r²SCAN+rVV10 gave after the learned potential's quench.", "known_error": "It was 4% from the measured density (root mean square) in 45 oxide glasses and dense films.", "g_per_cm3": 6.32}, "thermal_conductivity": {"method": "Calculated by the harmonic theory of Allen and Feldman, in r²SCAN+rVV10 without spin, by our plane-wave PAW DFT code. That relaxed each cell's atoms again at its volume, to 0.003 eV/Å, and found its force constants by perturbation theory, at 500 eV and Γ. They were interpolated to 4×4×4 wavevectors, with the long-ranged forces of the Born charges. A mode's diffusivity sums its couplings to the others by the heat flux, and we gave that sum's delta function a Gaussian's standard deviation of 1 to 1.1 meV, which is four spacings of the lower half of the modes. The modes have Bose–Einstein statistics, and the structure is frozen at every temperature. Anharmonicity, the long free paths of sound waves, any electrons' heat and a film's interfaces are left out.", "known_error": "It usually reads low, and it failed its check on films. For about 55 bulk oxide glasses at room temperature, it gave a median 0.8 of the measured value, and 0.65 to 1.1 for eight in ten. About a quarter of those were measured as diffusivities, which we multiplied by our own heat capacities. For 19 oxide and nitride films the median was 0.8 too, but that range was 0.5 to 1.6, and it predicted the changes between one laboratory's films no better than assuming none. In–Zn and In–Ga–Zn oxides read 0.45 to 0.75, and no oxide of Hf or Zr could be checked. Other temperatures are nearly unchecked, and the cold values can be much lower still, as Si₃N₄'s was at 100 K.", "numerical_tests": "In tests on three to fourteen oxide cells each, other k-points, a higher cutoff or HSE06 moved the value at 300 K by under 2%. Twice the atoms moved Al₂O₃'s by 2%, and SiO₂'s by −1 ± 8%. VASP's force constants, with our own sum, agreed within 3% in two cells.", "at_300_k_w_per_m_k": 0.808, "its_standard_error_over_the_cells": 0.02, "by_cell_at_300_k_w_per_m_k": {"1": 0.829, "2": 0.764, "3": 0.864, "4": 0.795, "5": 0.789}, "thermal_diffusivity_at_300_k_mm2_per_s": 0.32, "by_temperature_w_per_m_k": {"100 K": 0.436, "150 K": 0.584, "200 K": 0.688, "250 K": 0.76, "300 K": 0.808, "400 K": 0.866, "500 K": 0.897, "600 K": 0.915}}, "minimum_thermal_conductivity": {"method": "Cahill and Pohl's formula, for comparison, with the speeds of sound from Voigt's averages of VASP's r²SCAN+rVV10 elastic constants. For those a learned potential proposed how the ions follow a strain.", "known_error": "For about 75 oxides and nitrides, the value at 300 K was a median 1.0 times the measured one, and 0.7 to 1.6 for eight in ten. Such cells' Young's moduli average about a fifth under the measured ones, so the speeds are probably a tenth low.", "longitudinal_and_transverse_speeds_km_per_s": [5.19, 2.66], "at_300_k_w_per_m_k": 0.94, "at_high_temperature_w_per_m_k": 1.1}, "thermodynamics": {"method": "Our harmonic sums over the same r²SCAN+rVV10 modes of our DFT code, at constant volume.", "known_error": "They weren't checked against measurements. They leave out anharmonicity, expansion, the glass transition and the configurational entropy.", "heat_capacity_j_per_g_k": {"100 K": 0.173, "150 K": 0.257, "200 K": 0.321, "250 K": 0.368, "300 K": 0.4, "400 K": 0.44, "500 K": 0.461, "600 K": 0.474}, "vibrational_entropy_at_300_k_j_per_k_and_mole_of_atoms": 21.4, "zero_point_energy_mev_per_atom": 61.6}, "vibrations": {"method": "Our sums over the same harmonic r²SCAN+rVV10 modes and Allen–Feldman diffusivities of our DFT code, with the cells pooled. A participation ratio is 1 where all atoms share a mode's energy equally.", "known_error": "They weren't checked against measurements. In four cells of various glasses, VASP's wavenumbers agreed within about 5 cm⁻¹ (root mean square). So small a cell describes the lowest band poorly, and overstates a localised mode's participation ratio.", "columns": ["per cent of the modes", "their mean diffusivity in mm²/s", "per cent of the conductivity at 300 K", "their mean participation ratio at Γ", "per cent of the infrared intensity at Γ, by the Born charges of every cell"], "by_wavenumber_per_cm": {"0 to 50": [1.7, 0.898, 6.0, 0.13, 0.3], "50 to 100": [8.7, 0.488, 16.6, 0.26, 1.6], "100 to 150": [11.8, 0.417, 18.9, 0.28, 2.3], "150 to 200": [9.3, 0.368, 12.8, 0.33, 3.8], "200 to 250": [7.8, 0.264, 7.4, 0.35, 5.2], "250 to 300": [7.5, 0.208, 5.4, 0.32, 9.1], "300 to 350": [7.9, 0.236, 6.0, 0.32, 13.2], "350 to 400": [8.1, 0.27, 6.6, 0.33, 16.5], "400 to 450": [7.8, 0.28, 6.2, 0.31, 17.2], "450 to 500": [7.3, 0.267, 5.1, 0.32, 12.6], "500 to 550": [7.0, 0.247, 4.1, 0.29, 7.2], "550 to 600": [6.5, 0.209, 3.0, 0.24, 4.9], "600 to 650": [5.3, 0.154, 1.6, 0.16, 3.8], "650 to 700": [2.8, 0.09, 0.5, 0.08, 1.6], "700 to 750": [0.7, 0.019, 0.0, 0.02, 0.5], "750 to 800": [0.1, 0.007, 0.0, 0.01, 0.1]}}, "dielectric_response": {"method": "Perturbation theory in r²SCAN+rVV10 by our DFT code, on a shifted 2×2×2 mesh, with the ions' part from the harmonic modes at Γ. One soft mode can dominate that part in a cell, so these are medians over every cell.", "known_error": "These weren't themselves checked against measurements. In 356 oxide cells both constants were a median 2% above those of a method in VASP, whose static constant erred by about 25% against measured oxides. That one was 1.6 to 1.8 times too high for five of nine films with much La or Zr, and only 0.4 to 0.6 of the four highest measured constants, those of Nb₂O₅, SrTa₂O₆, LaLuO₃ and a bismuth borate.", "electronic_dielectric_constant": 4.32, "static_dielectric_constant": 15.9, "mean_born_charges_e": {"In": 3.22, "Mg": 2.04, "O": -2.13}}, "notes_on_the_results": {"remarks": ["1 of the 6 melts showed Bragg peaks at first, and ended amorphous only when cooled again, faster.", "1 of the 6 melts ended with crystallites or stacked layers, and is left out."]}, "run_times": ["r²SCAN+rVV10 relaxation, perturbation theory with a field and Allen–Feldman sums in our DFT code, 5 runs (98 to 103 atoms): 623 to 745 s each on 16 vCPUs (AMD EPYC)."]}